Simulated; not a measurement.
{"step": "CH3C* → CH3* + C*", "face": "Ru(10-15)", "about": "Part of a network of reactions for the thermal atomic layer deposition of Ru on itself. The slab was cut from the crystal at rev-vdW-DF2's lattice (a = 2.711, c = 4.276 Å), and is 7.2 Å thick, with its lowest 50% of atoms held. It has narrow (0001) terraces, between steps of both close-packed sorts. In rev-vdW-DF2's tests of this slab with Cl, CO and an adatom, a finer k-mesh than the energies' moved an energy of adsorption by up to 0.01 eV (0.6%), a wider cell (where the site was the same) by 0.01 eV (0.6%), and more held layers by 0.13 eV (7.0%), where the percentages are of those energies' mean size.", "method": "Plane-wave PAW DFT in our DFT code. rev-vdW-DF2 made the structures and vibrations, from starts that learned potentials proposed, and r²SCAN+rVV10, optB88-vdW and RPBE are single points on those structures. optB88-vdW is close kin to rev-vdW-DF2, so their agreement shows little, and RPBE has no dispersion, so it binds large fragments too weakly. A star marks what is adsorbed. Each fragment is alone in its cell on a clean face, where a film that grows is crowded and rough. Energies are electronic, with no zero-point energy unless they say so. The slab is Ru80, with its lowest 40 atoms held, in a cell of 1.35 nm² by 22.5 Å, with a dipole correction. Its k-mesh is 2×2 shifted for structures and 3×3 for energies, which are extrapolated from a Gaussian smearing of 0.2 eV. Each energy had a search for lower electronic states. rev-vdW-DF2's also tested for a magnet, and the other methods have spin only where it found one. Wavenumbers are with the slab held still, so by the reduced mass the stretch of a bond to one of its atoms is too low, by up to about half where that atom is much the lighter. Reactants and products are each at their lowest found, and apart, from runs that aren't among those timed here. Atoms count as bonded within 1.22 times the sum of their covalent radii plus 0.1 Å, and hollows of different stacking aren't told apart.", "search": "The learned potential PET-MAD began 18 scans and 40 guesses with the bonds half made, and refined the lowest, which it also tried at 24 other places. Another learned potential climbed from 32 copies of the lowest tops. DFT tried 3 of the lowest paths, and a lower one may exist. Moves between sites and conformers are taken to be faster than the step. One calculator jumped between all these structures, which is the likely cause of any warning on its trajectory's energy.", "known_errors": ["Against 15 barriers of small molecules on Ru, Rh, Ir and NiAl, derived from measurements (three are those of functionals that match molecular beams, one of them RPBE), the mean absolute error was 0.41 eV (46% of the mean size) in rev-vdW-DF2, 0.50 (55%) in r²SCAN+rVV10, 0.35 (39%) in optB88-vdW and 0.16 (18%) in RPBE. On average rev-vdW-DF2 put the 7 from the gas 0.56 eV (77%) too low, the 5 splittings on the surface 0.29 eV (31%) too low and the 3 recombinations 0.28 eV (22%) too high. In rev-vdW-DF2, 29 differences between them of over 0.2 eV (0.87 on average) were 58% off, and 86% had the right sign. So rev-vdW-DF2 missed our pass mark (0.2 eV and 25%, with differences under 50% off and 85% right in sign). RPBE met it. Trends between faces are barely tested. No measured case had a halogen, a precursor or a large ligand, or was on Mo or a silicide.", "A random 162 steps were searched again on PET-MAD alone, about three times as hard and from another seed. In rev-vdW-DF2 its top was over 0.1 eV lower (about 14% of a typical barrier) in 24, and that much higher in 11. Only 10 of the lower ones were converged saddles that lead to the products, and those were at most 0.5 eV lower.", "As a test of the program alone, VASP made r²SCAN+rVV10 single points on the same structures for 1099 steps of smaller fragments without spin. Its barriers differed from our DFT code's by a mean 0.004 eV (0.6% of their mean size), and by at most 0.03."], "outcome": "The top is a saddle that was converged on DFT's forces, with a negative curvature along its mode. DFT relaxations from its two sides gave the structures before and after it. Those could stop at 0.05 eV/Å, so either may be a shelf and no true minimum.", "top_above_the_reactants_eV": {"rev-vdW-DF2": 1.09, "r²SCAN+rVV10": 1.12, "optB88-vdW": 1.13, "RPBE": 1.09, "range": "0.04 eV, 4% of their mean size (0.04 eV without RPBE)"}, "reaction_energy_eV": {"rev-vdW-DF2": -0.09, "r²SCAN+rVV10": -0.18, "optB88-vdW": -0.04, "RPBE": -0.13, "range": "0.14 eV, 127% of their mean size (0.14 eV without RPBE)", "signs": "agree"}, "rates": {"about": "By transition-state theory, at kT/h over the highest in free energy of the top and the two sides, with no tunnelling, diffusion or count of equivalent paths. Where two fragments meet, a constant is per site, and is to be multiplied by both coverages. The adsorbate's atoms vibrate harmonically on a rigid slab, with imaginary modes and those under 50 cm⁻¹ raised to that, which understates the entropy of what is loosely bound.", "°C": [200, 300, 400], "forward": {"rev-vdW-DF2_zero_point_change_to_the_top_eV": -0.06, "rev-vdW-DF2_prefactor_over_the_top_at_300_°C_per_s": "4.3e+12", "log10_rate_constant_per_s": {"rev-vdW-DF2": [1.6, 3.5, 4.9], "r²SCAN+rVV10": [1.3, 3.3, 4.7], "optB88-vdW": [1.2, 3.2, 4.7], "RPBE": [1.6, 3.6, 5.0], "range": [0.4, 0.4, 0.3], "range_without_RPBE": [0.4, 0.3, 0.2]}}, "backward": {"rev-vdW-DF2_zero_point_change_to_the_top_eV": 0.02, "rev-vdW-DF2_prefactor_over_the_top_at_300_°C_per_s": "5.5e+12", "log10_rate_constant_per_s": {"rev-vdW-DF2": [-0.1, 2.2, 3.8], "r²SCAN+rVV10": [-1.3, 1.1, 2.9], "optB88-vdW": [0.0, 2.3, 3.8], "RPBE": [-0.5, 1.8, 3.5], "range": [1.3, 1.2, 0.9], "range_without_RPBE": [1.3, 1.2, 0.9]}}}, "in_rev-vdW-DF2": {"apart": {"CH3C*": "C to 4 Ru", "CH3*": "C to 2 Ru; H to 1 Ru", "C*": "C to 5 Ru"}, "along_the_path": {"before": {"eV_against_the_top_on_the_structures_mesh": -1.09, "parting_C1–C2_Å": 1.52, "bonded": "C to 4 Ru"}, "top": {"eV_against_the_top_on_the_structures_mesh": 0.0, "parting_C1–C2_Å": 2.02, "bonded": "C to 4 Ru; C to 1 Ru"}, "after": {"eV_against_the_top_on_the_structures_mesh": -1.29, "parting_C1–C2_Å": 3.6, "bonded": "C to 5 Ru; C to 2 Ru; H to 1 Ru"}}, "at_the_top": {"bonds_to_the_slab_Å": {"C1–Ru(s)": [1.97, 2.02, 2.11, 2.11], "C2–Ru(s)": [2.25]}, "own_bonds_Å": {"C2–H3": 1.1, "C2–H4": 1.1, "C2–H5": 1.1}, "bader_charge_e": -0.66, "bader_charges_e": {"C1": -0.62, "C2": -0.19, "H3": 0.06, "H4": 0.05, "H5": 0.04}, "work_function_eV": {"clean": 4.87, "with_it": 4.7}, "d_band_centre_of_the_bonded_atoms_when_clean_eV": -1.42, "largest_move_of_a_slab_atom_Å": 0.1, "wavenumbers_cm-1": "386i 120 167 253 349 433 535 663 692 1122 1353 1380 2923 3025 3041", "structure_Å": "C1 0.00 0.00 -0.10; C2 -0.05 0.94 1.69; H3 -0.77 0.12 1.87; H4 -0.58 1.89 1.77; H5 0.79 0.83 2.38; Ru(s) -0.73 -1.47 -1.43; Ru(s) -1.01 1.23 -1.48; Ru(s) 1.57 -1.28 -0.12; Ru(s) 1.26 1.51 -0.05"}}, "run_times": ["a search for a fragment's poses with the learned potential PET-MAD (85 atoms): 172 s on 16 vCPUs (AMD EPYC).", "a search for a step's saddles with the learned potential PET-MAD (85 atoms): 867 s on 16 vCPUs (AMD EPYC).", "rev-vdW-DF2 search for a saddle and its ends in our DFT code, with the learned potential PET-MAD choosing the steps (85 atoms): 1,790 s on 16 vCPUs (Intel Xeon).", "rev-vdW-DF2 relaxation of a slab in our DFT code (80 atoms): 45 s on 16 vCPUs (AMD EPYC).", "rev-vdW-DF2 single point on a slab in our DFT code, with a search for lower electronic states, 3 runs (80 to 85 atoms): 29 to 1,030 s each on 16 vCPUs (AMD EPYC, Intel Xeon).", "r²SCAN+rVV10 single point on a slab in our DFT code, with a search for lower electronic states, 2 runs (80 to 85 atoms): 156 to 1,079 s each on 16 vCPUs (AMD EPYC, Intel Xeon).", "optB88-vdW single point on a slab in our DFT code, with a search for lower electronic states, 2 runs (80 to 85 atoms): 54 to 141 s each on 16 vCPUs (AMD EPYC, Intel Xeon).", "RPBE single point on a slab in our DFT code, with a search for lower electronic states, 2 runs (80 to 85 atoms): 37 to 83 s each on 16 vCPUs (AMD EPYC).", "searches for saddles and their ends with a learned potential, and not DFT (85 atoms): 43 s on one shared H100.", "rev-vdW-DF2 force constants of an adsorbate by finite differences in our DFT code (85 atoms): 1,163 s on 16 vCPUs (AMD EPYC)."]}